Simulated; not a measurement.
{"formula": "Sc3RuSi3", "space_group": "Pnma", "property": "Bader charges", "method": {"name": "r²SCAN, with Bader's analysis of the density", "program": "our DFT code", "known_error": "In our tests on over 100 crystals, our DFT code's and VASP's mean charges of an element differed by 0.01 e in the median, and by about 0.3 e at most, in perchlorates, where our DFT code's match a calculation with all the electrons."}, "notes": ["Sites are numbered by element in the order of the structure's list, and are given only where an element's atoms differ by 0.05 e or more.", "A Bader charge is not an oxidation state: in a salt it's usually smaller, and in an alloy it also counts how the atoms share the space.", "Our own script averages the atoms' charges, and gives any maximum of the density on a bond between two like atoms of a non-metal or metalloid to those atoms.", "Electrons between the atoms, as in an electride, count as an atom's unless the density has a maximum there."], "structure": {"cell": {"a": 11.701, "b": 3.988, "c": 10.267}, "sites": [["Sc", "4c", 0.0195, 0.25, 0.1226], ["Sc", "4c", 0.1049, 0.25, 0.4212], ["Sc", "4c", 0.2982, 0.25, 0.1605], ["Ru", "4c", 0.1778, 0.25, 0.89], ["Si", "4c", 0.0449, 0.25, 0.6949], ["Si", "4c", 0.3225, 0.25, 0.514], ["Si", "4c", 0.3424, 0.25, 0.7516]], "relaxed_in": "r²SCAN", "starting_structure": "a calculated one from the Materials Project"}, "values": {"mean_charges_e": {"Sc": 1.52, "Ru": -1.42, "Si": -1.05}, "charges_of_unlike_sites_e": {"Si1": -1.45, "Si2": -0.63, "Si3": -1.05}, "mean_basin_volumes_Å3": {"Sc": 11.3, "Ru": 22.8, "Si": 21.0}}, "ground_state": {"method": "r²SCAN", "program": "our DFT code", "energy_above_hull_meV_per_atom": 0, "magnetic_order": "none"}, "run_times": {"this_property": ["Our DFT code, r²SCAN single point with Bader charges (28 atoms, 216 k-points): 33 s on 16 vCPUs (AMD EPYC)."]}}